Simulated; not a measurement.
{"formula": "CaSeO3", "space_group": "P2_1/m", "property": "relaxed structure and formation energy", "method": {"name": "r²SCAN", "program": "dft", "known_error": "On oxides and halides in our tests, it missed measured formation enthalpies by 0.07 eV per atom and volumes by 1% on average. Its competing phases and elements may have used any of our builds. Put on one zero, their energies agreed within 0.13 meV per atom in nine of ten, but about one magnetic run in fifty ended in another state."}, "notes": ["A learned potential took the relaxation's first steps, and DFT finished it. No distortion of lower symmetry was looked for, except any that an order of spins or orbitals brings, so the crystal may be unstable against one.", "The hull is built from a list of measured and predicted phases of these elements, in the same method. Most of those were relaxed by a learned potential and then loosely by DFT, which in a few left the potential's cell as it was.", "A label such as O1 counts that element's sites, in the structure's order.", "The formation energy is relative to fcc Ca, trigonal Se and O₂ molecules.", "The gap in r²SCAN is typically 20 to 30% too narrow, by our tests."], "structure": {"cell": {"a": 4.283, "b": 5.368, "c": 6.437, "beta": 111.17}, "sites": [["Ca", "2e", 0.1584, 0.25, 0.3118], ["Se", "2e", 0.4135, 0.25, 0.8482], ["O", "2e", 0.0588, 0.25, 0.9069], ["O", "4f", 0.3422, 0.0066, 0.6656]], "relaxed_in": "r²SCAN", "before_relaxation": {"source": "a calculated one from the Alexandria database", "space_group": "P2_1/m", "cell": {"a": 4.284, "b": 5.515, "c": 6.509, "beta": 108.81}, "sites": [["Ca", "2e", 0.1681, 0.25, 0.3209], ["Se", "2e", 0.41, 0.25, 0.8508], ["O", "2e", 0.0616, 0.25, 0.9257], ["O", "4f", 0.3335, 0.0088, 0.6669]]}}, "values": {"formation_energy_eV_per_atom": -1.991, "energy_above_hull_meV_per_atom": 47, "cohesive_energy_eV_per_atom": 4.62, "band_gap_eV": 3.91, "gap_is_direct": true, "least_direct_gap_eV": 3.91, "density_g_per_cm3": 4.02, "volume_Å3_per_atom": 13.8, "magnetic_order": "none", "dimensions_of_bonding": 3, "is_polar": false, "nearest_neighbours_Å": {"Se–O": 1.69, "Ca–O": 2.48}, "neighbours": {"Ca": "9 O (7 at 2.48 to 2.60 and 2 at 3.02 Å)", "Se": "3 O (1 at 1.69 and 2 at 1.71 Å) [SeO₃ trigonal pyramid]", "O1": "1 Se at 1.69 Å and 3 Ca (1 at 2.48 and 2 at 3.02 Å)", "O2": "1 Se at 1.71 Å and 3 Ca (1 at 2.49, 1 at 2.50 and 1 at 2.60 Å)"}, "shortest_distances_of_other_pairs_Å": {"Ca–Se": 3.22}, "lowest_mixture_of_other_formulas": [{"formula": "Ca2(Se2O5)(SeO3)", "space_group": "P-1", "share_of_atoms": 0.867, "formation_energy_eV_per_atom": -1.759, "structure_is_from": "the Materials Project"}, {"formula": "CaO", "space_group": "Fm-3m", "share_of_atoms": 0.133, "formation_energy_eV_per_atom": -3.219, "structure_is_from": "the Materials Project"}], "energy_above_that_mixture_meV_per_atom": -37}, "notes_on_the_results": {"notes": ["Through its 9 O, Ca shares edges with 8 Ca and 3 Se, and corners with 2 Ca and 3 Se. Through its 3 O, Se shares edges with 3 Ca, and corners with 3 Ca.", "The crystal lies 47 meV per atom above another structure of this formula, one from the Materials Project in space group P2_1/c. That structure has a formation energy of −2.038 eV per atom and 14.2 Å³ per atom, and is listed with 20 atoms in its primitive cell. On its own mesh of k-points, that structure's gap is 4.8 eV in r²SCAN. The Materials Project or the COD lists a sample in that space group.", "The relaxed crystal is itself among the listed phases, one built by analogy with a form of SrSeO₃.", "No moments survive from a start with parallel spins.", "The band gap is direct, at a point near k = (0.5, 0.23, 0). Here k is in the reciprocal axes of the conventional cell."]}, "run_times": {"relaxation_and_ground_state": ["The learned potential PET-MAD, first guess at the structure, which DFT may not use (10 atoms): 15 s on 4 vCPUs (AMD EPYC).", "r²SCAN single point, 2 runs (10 atoms): 20 s (72 k-points, spin-polarised) and 22 s (270 k-points) on 4 vCPUs (Intel Xeon).", "r²SCAN relaxation (10 atoms, 72 k-points, 6 steps): 9 s on 4 vCPUs (AMD EPYC).", "r²SCAN single point with band energies, 2 runs (10 atoms, 72 k-points): 14 s (bands at 19 k-points) and 36 s (bands at 146 k-points) on 4 vCPUs (Intel Xeon).", "Together these used 7.7 vCPU-minutes."]}}